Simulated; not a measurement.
{"formula": "Y2ZrCo9", "space_group": "R-3m", "property": "Bader charges", "method": {"name": "r²SCAN, with Bader's analysis of the density", "program": "our DFT code", "known_error": "In our tests on over 100 crystals, our DFT code's and VASP's mean charges of an element differed by 0.01 e in the median, and by about 0.3 e at most, in perchlorates, where our DFT code's match a calculation with all the electrons."}, "notes": ["Sites are numbered by element in the order of the structure's list, and are given only where an element's atoms differ by 0.05 e or more.", "A Bader charge is not an oxidation state: in a salt it's usually smaller, and in an alloy it also counts how the atoms share the space.", "Our own script averages the atoms' charges, and gives any maximum of the density on a bond between two like atoms of a non-metal or metalloid to those atoms.", "Electrons between the atoms, as in an electride, count as an atom's unless the density has a maximum there.", "The remaining notes are on the crystal's structure and ground state.", "r²SCAN puts the magnetic metals Cr, Fe and Co too low in energy beside many of their compounds, so one that has been made can seem unstable, most of all where that element is among its competing phases.", "r²SCAN can give a metal moments that are too large, or that the real one lacks, and can choose the wrong order."], "values": {"mean_charges_e": {"Y": 1.48, "Zr": 1.61, "Co": -0.51}, "charges_of_unlike_sites_e": {"Co1": -0.73, "Co2": -0.38, "Co3": -0.51}, "mean_basin_volumes_Å3": {"Y": 14.2, "Zr": 14.6, "Co": 14.1}}, "structure": {"cell": {"a": 4.92, "c": 24.335}, "sites": [["Y", "6c", 0, 0, 0.141], ["Zr", "3a", 0, 0, 0], ["Co", "3b", 0, 0, 0.5], ["Co", "6c", 0, 0, 0.3294], ["Co", "18h", 0.1714, 0.8286, 0.2535]], "relaxed_in": "r²SCAN", "starting_structure": "a calculated one from the Alexandria database"}, "ground_state": {"method": "r²SCAN", "program": "our DFT code", "energy_above_hull_meV_per_atom": 87, "magnetic_order": "ferromagnetic"}, "run_times": {"this_property": ["Our DFT code, r²SCAN single point with Bader charges (12 atoms, 512 k-points, spin-polarised): 40 s on 16 vCPUs (Intel Xeon)."]}}